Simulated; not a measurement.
{"formula": "EuMoO4Br", "space_group": "P-1", "property": "plasma frequency and Fermi velocity", "method": {"name": "r²SCAN", "program": "The DFT code and BoltzTraP2 26.3.1", "known_error": "In our tests on 28 metals, its plasma frequencies missed the measured ones by 13% in the median and were mostly too high, most of all in the magnets Fe and FeSn, at 1.7 and 2.6 times the measured."}, "notes": ["BoltzTraP2 interpolated the bands from 1762 irreducible k-points. The sums over the Fermi surface are at 300 K, without spin–orbit coupling. The plasma frequency is Drude's, unscreened. All electrons are taken to have one mean free path λ, which isn't calculated. Correlations that make electrons heavier are left out.", "r²SCAN puts europium's filled 4f states too high, so the real crystal may be a semiconductor, with no Fermi surface.", "These are the figures of the magnetic order that is given, and can change much with that order.", "The remaining notes are on the crystal's structure and ground state.", "r²SCAN can make the volume of a compound of divalent Eu 5% too small. It also binds trivalent Eu too weakly, by about 0.6 eV for each Eu atom beyond its usual error, in our test against measurement.", "r²SCAN can choose the wrong magnetic order in a metal."], "caution": "Some of these results are doubtful; see the notes after them.", "values": {"plasma_frequency_eV": 0.89, "rms_fermi_velocity_1e5_m_per_s": 1.16, "resistivity_times_mean_free_path_1e-16_ohm_m2": 178, "lowest_plasma_frequency_eV": 0.12, "highest_plasma_frequency_eV": 1.52, "resistivity_times_mean_free_path_along_best_axis_1e-16_ohm_m2": 72.5, "resistivity_times_mean_free_path_along_worst_axis_1e-16_ohm_m2": 694, "spin_polarisation_of_current_percent": -92}, "structure": {"cell": {"a": 6.87, "b": 7.337, "c": 11.332, "alpha": 105.89, "beta": 106.77, "gamma": 92.72}, "sites": [["Eu", "2i", 0.1052, 0.3545, 0.2338], ["Eu", "2i", 0.1587, 0.1298, 0.7423], ["Mo", "2i", 0.224, 0.8151, 0.1301], ["Mo", "2i", 0.274, 0.592, 0.6276], ["O", "2i", 0.1001, 0.0186, 0.1791], ["O", "2i", 0.1144, 0.6547, 0.1949], ["O", "2i", 0.1663, 0.734, 0.9624], ["O", "2i", 0.1574, 0.7928, 0.6958], ["O", "2i", 0.1793, 0.5081, 0.4581], ["O", "2i", 0.2062, 0.4211, 0.6982], ["O", "2i", 0.46, 0.3524, 0.3259], ["O", "2i", 0.4897, 0.867, 0.2032], ["Br", "2i", 0.2411, 1.0033, 0.4865], ["Br", "2i", 0.3162, 0.2922, 0.0254]], "relaxed_in": "r²SCAN", "starting_structure": "a guess, made by putting other elements into another crystal's structure, and relaxing or resizing it with learned potentials"}, "ground_state": {"method": "r²SCAN", "program": "dft", "energy_above_hull_meV_per_atom": 0, "magnetic_order": "ferromagnetic", "kind_of_order_is_decided_in_this_method": false}, "notes_on_the_results": {"notes": ["The plasma frequency is 1.52 eV along a, 0.14 at 22° from b and 0.12 at 16° from [111], with a root mean square of 0.89.", "The resistivity times λ is 72.5 × 10⁻¹⁶ Ω m² at 2° from a, 609 at 19° from b and 694 at 19° from the normal to the ab plane, with a harmonic mean of 178.", "The mean plasma frequency is 0.17 eV for the majority spin and 0.87 eV for the minority spin, which add in squares. In these sums the two spins have 0.39 and 0.03 states per eV and atom, with root-mean-square velocities of 0.23 and 4.52 × 10⁵ m/s. With one relaxation time, the current's spin polarisation is 92%, in favour of the minority spin.", "A plasma frequency under 0.2 eV may be mostly the k-mesh's noise.", "Its free electrons move almost only along one direction. Such a metal often opens a gap by a Peierls distortion, which needs a larger cell or less symmetry than the relaxation allows.", "The remaining notes are on the crystal's structure and ground state.", "Its Eu has a moment of about 6 μB, which marks it as trivalent, or nearly so. The real trivalent ion has no moment in its ground state, since its orbital moment, which is left out here, cancels its spin. r²SCAN also puts its one empty majority-spin 4f level at or just above the Fermi level, which closes any real gap or makes it far too narrow.", "The magnetic order is undecided, since the lowest states are too close to rank with confidence.", "The ground state's Fermi level lies about 0.3 eV below a gap of about 2.5 eV, with 4 holes between them for every 28 atoms. r²SCAN puts europium's filled 4f states too high, which often closes a gap, and then makes its magnetic order unreliable. In that functional the crystal's electrons nearly fill whole bands, so the real one may well be a semiconductor."]}, "run_times": {"this_property": ["r²SCAN single point with band energies, 19 runs (28 atoms, 240 k-points, spin-polarised): from 2.7 min (bands at 206 k-points) to 11 min (bands at 220 k-points) on 16 vCPUs (Intel Xeon), summing to 94 min.", "BoltzTraP2, band interpolation and Boltzmann transport, 4 runs (28 atoms, 13 bands): from 4 s (91 irreducible k-points) to 16 s (1,762 irreducible k-points) on 4 vCPUs (AMD EPYC), summing to 31 s.", "Together these used 25 vCPU-hours."]}}